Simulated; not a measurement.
{"formula": "PrCoGe2", "space_group": "Cmcm", "property": "plasma frequency and Fermi velocity", "method": {"name": "r²SCAN", "program": "Our DFT code and BoltzTraP2 26.3.1", "known_error": "In our tests on 28 metals, its plasma frequencies missed the measured ones by 13% in the median and were mostly too high, most of all in the magnets Fe and FeSn, at 1.7 and 2.6 times the measured."}, "notes": ["BoltzTraP2 interpolated the bands from 2858 irreducible k-points. The sums over the Fermi surface are at 300 K, without spin–orbit coupling, averaged over magnetic domains. The plasma frequency is Drude's, unscreened. All electrons are taken to have one mean free path λ, which isn't calculated. Correlations that make electrons heavier are left out.", "These are the figures of the magnetic order that is given, and can change much with that order.", "The remaining notes are on the crystal's structure and ground state.", "Pr is calculated as trivalent, with its 4f electrons held in the core, so their moment and levels are left out. Its PAW file is pslibrary's, regenerated with an added f projector that was set by agreement with VASP."], "caution": "The crystal's structure or ground state is in some doubt; see the notes after the results.", "structure": {"cell": {"a": 4.275, "b": 16.745, "c": 4.205}, "sites": [["Pr", "4c", 0, 0.1091, 0.25], ["Co", "4c", 0, 0.318, 0.25], ["Ge", "4c", 0, 0.4549, 0.25], ["Ge", "4c", 0, 0.7499, 0.25]], "relaxed_in": "r²SCAN", "starting_structure": "a calculated one from the Materials Project"}, "values": {"plasma_frequency_eV": 2.62, "rms_fermi_velocity_1e5_m_per_s": 3.73, "resistivity_times_mean_free_path_1e-16_ohm_m2": 29.8, "lowest_plasma_frequency_eV": 1.84, "highest_plasma_frequency_eV": 3.33, "resistivity_times_mean_free_path_along_best_axis_1e-16_ohm_m2": 20.9, "resistivity_times_mean_free_path_along_worst_axis_1e-16_ohm_m2": 52.8}, "ground_state": {"method": "r²SCAN", "program": "our DFT code", "energy_above_hull_meV_per_atom": 0, "magnetic_order_without_4f_moments": "antiferromagnetic"}, "notes_on_the_results": {"notes": ["The plasma frequency is 3.33 eV along c, 2.47 along a and 1.84 along b, with a root mean square of 2.62. On their own k-mesh, these sums have 0.36 states per eV and atom at the Fermi level.", "The resistivity times λ is 20.9 × 10⁻¹⁶ Ω m² along c, 29.5 along a and 52.8 along b, with a harmonic mean of 29.8.", "The remaining notes are on the crystal's structure and ground state.", "Only some starts reach its moments, and DFT often gives such a metal moments that the real one lacks, so this one's may not be real."]}, "run_times": {"this_property": ["Our DFT code, r²SCAN single point with band energies, 12 runs (16 atoms, 288 k-points, spin-polarised): from 74 s (bands at 320 k-points) to 2.3 min (bands at 571 k-points) on 16 vCPUs (AMD EPYC), summing to 22 min.", "BoltzTraP2, band interpolation and Boltzmann transport, 4 runs (16 atoms): from 4 s (14 bands, 141 irreducible k-points) to 50 s (16 bands, 2,858 irreducible k-points) on 4 vCPUs (AMD EPYC), summing to 68 s.", "Together these used 6.0 vCPU-hours."]}}